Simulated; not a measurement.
{"formula": "Ta3N5", "space_group": "Cmcm", "property": "point defect", "of": {"defect": "Hf on Ta's site", "site": ["Ta", "4c", 0, 0.1968, 0.25]}, "method": {"name": "HSE06 supercell at one k-point, with the atoms relaxed from where r²SCAN left them after a search in PBEsol, and corrected for its size, with r²SCAN's changes of energy in a larger supercell of 160 atoms", "program": "VASP 6.6.1, with our DFT code for the band gap and the permittivities, and pydefect 0.10.1 for the correction", "known_error": "Only two deep acceptors' levels were checked, which were 0.06 and 0.13 eV deeper than measured; those tests had no larger supercell and no relaxation in the hybrid."}, "notes": ["Where Hf has a partly filled d or f shell, its levels are less sure, since its starting structures and spins are r²SCAN's, and a hybrid too can misplace such a shell.", "This Hf has no valence electron left to give once the defect's charge is −1, so at +3 the further holes are on the host's atoms, some of which may have formed a new bond. Only the nearest neighbours are listed, so longer bonds may be left out. An element's sites are numbered in the order in which the structure lists them.", "The remaining notes are on the crystal's structure and ground state.", "The gap in r²SCAN is typically 20 to 30% too narrow, by our tests."], "caution": "Some of these results are doubtful; see the notes after them.", "values": {"host_band_gap_eV": 2.24, "stable_charges": [3, -1], "transition_levels": [{"charges": "+3/-1", "above_valence_band_eV": 0.77, "below_conduction_band_eV": 1.47}]}, "structure": {"cell": {"a": 3.873, "b": 10.26, "c": 10.296}, "sites": [["Ta", "4c", 0, 0.1968, 0.25], ["Ta", "8f", 0, 0.1334, 0.56], ["N", "4c", 0, 0.7631, 0.25], ["N", "8f", 0, 0.047, 0.1188], ["N", "8f", 0, 0.3079, 0.0741]], "relaxed_in": "r²SCAN", "starting_structure": "a measured one from the Crystallography Open Database"}, "ground_state": {"method": "r²SCAN", "program": "our DFT code", "energy_above_hull_meV_per_atom": 0, "magnetic_order": "none"}, "notes_on_the_results": {"notes": ["Charges from +3 to −1 were calculated, in a supercell of 80 atoms whose images lie 10.3 Å apart. There, at one mean-value k-point, away from Γ, VASP relaxed 44 defect structures with PBEsol, and then, with r²SCAN, the best at each charge that the defect held. A relaxation stops, often at its first step in the second functional, once it is predicted to gain under 4 meV more in the first or 8 meV in the second, and that gain is counted. One that runs out of steps may have up to 50 meV left. The size correction (after Kumagai and Oba) uses a static permittivity of 33 to 56 by axis. Each of two sites of Ta had its own search through the charges. The numbers here are for the site Ta1, on which the defect costs least in r²SCAN, to within 0.05 eV, at a charge of +3.", "VASP then relaxed the perfect cell and five of the defect's structures in HSE06, on the same lattice. The perfect cell's atoms moved by up to 0.01 Å, which gained 0.02 eV, and the defect's structures were given the same moves beforehand. The valence-band top is the perfect cell's highest level, moved by r²SCAN's step from its k-point to the true top, and the gap of 2.2 eV is HSE06's by our DFT code. These values leave out spin–orbit coupling, which hardly changes the ground state's gap.", "With r²SCAN, VASP also relaxed the states that are stable or nearly so in a larger supercell, of 160 atoms whose images lie 12.9 Å apart, and corrected them likewise. That changed their energies by −0.43 eV at +3, −0.37 eV at +2, −0.31 eV at +1, −0.19 eV at 0 and 0.00 eV at −1. HSE06 wasn't run in that cell, and its energies at those charges are given the same changes. A still larger cell might move a level by up to as much again, either way.", "As the Fermi level rises through the gap, the defect's charge goes from +3 to −1. (+3/−1) lies 0.77 eV above the valence-band top and 1.47 eV below the conduction-band bottom. It takes more than one electron at once (negative U), and there the charge +2 lies 0.34 eV higher, +1 lies 0.94 eV higher and 0 lies 0.77 eV higher by a hydrogen-like estimate.", "Counting from the valence-band top, the study from r²SCAN's energies, in the same gap, has (+3/−1) at 0.65 eV.", "At a charge of −1, it has 6 N at 2.11 to 2.19 Å, where Ta had 6 N at 2.05 to 2.13 Å. At a charge of +3, it has 6 N at 2.08 to 2.14 Å, where Ta had 6 N at 2.05 to 2.13 Å, and 2 N atoms have moved 0.8 Å off their sites.", "The defect's own relaxation in HSE06 gained 0.06 eV at +3, 0.04 eV at +2, 0.01 eV at +1, 0.01 eV at 0 and 0.00 eV at −1.", "The levels on the other site are only for information, and are from r²SCAN's energies in the first supercell, counted from HSE06's valence-band top. On Ta2 it costs 0.17 eV more in mid-gap, and has (0/−1) shallow, under 0.01 eV from the valence-band top by a hydrogen-like model."]}, "run_times": {"this_property": ["Our DFT code, r²SCAN single point (16 atoms, 48 k-points): 7 s on 4 vCPUs (AMD EPYC).", "Our DFT code, HSE06 single point with band energies (16 atoms, 81 k-points, bands at 10 k-points): 2.4 min on 16 vCPUs (AMD EPYC).", "Our DFT code, r²SCAN single point with band energies (16 atoms, 96 k-points, bands at 4 k-points): 10 s on 4 vCPUs (AMD EPYC).", "Our DFT code, r²SCAN DFPT Γ-point phonons, permittivity and Born charges with their ground state (16 atoms, 80 k-points, further k-points of its own for the field's response): 58 s on 16 vCPUs (Intel Xeon).", "pydefect, finite-size charge corrections, 59 runs: 2 to 4 s each on 4 vCPUs, summing to 2.4 min.", "Its runs, timed or not, include those on the perfect crystal, and the semilocal search for the defect's structures."]}}